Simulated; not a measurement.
{"material": "rutile TiO₂ with 2 Al for Ti and 1 O vacancy in 32 formula units, in the lowest arrangement found, stress-free", "wanted": "its permittivity, soft modes and gap, as a capacitor's dielectric", "series": ["rutile TiO₂ with n times 2 Al for Ti and 1 O vacancy, in the lowest arrangement found, stress-free: the share changes"], "method": "Plane-wave PAW DFT in VASP 6.6.1 (a patched build, r10), at 0 K and without spin, in a neutral periodic cell, Ti₃₀Al₂O₆₃. It has a cutoff of 600 eV, mostly the GW potentials, a correction for Pulay stress, and 4 k-points, moved a quarter of a step off Γ. The learned potential PET-MAD relaxed all 171 distinct arrangements of the added and missing atoms. It then searched for distortions from 222 shaken starts, and PBEsol relaxed its lowest 6 minima and went on from the lowest. The arrangements had two searches, of which the second and longer favoured symmetric ones, and replaced the first only if PBEsol put it 3 meV per formula unit lower. Each functional relaxed the atoms and the lattice itself, and went on downhill wherever a vibration at Γ was unstable, alone or with a strain, whose stiffness was taken from the learned potential. So only distortions with this cell's period were tried. Force constants are by central differences: along all 282 directions in PBEsol, and along the soft and polar ones (34 in r²SCAN+rVV10 and 40 in the LDA) in the others, with PBEsol's between the rest. Optical permittivities and Born charges are by perturbation theory, which VASP doesn't have for meta-GGAs. So each permittivity that is labelled r²SCAN+rVV10 has that functional's structure and forces, but PBEsol's optical part and Born charges on that structure. For fields of 1 MV/cm, the atoms are relaxed at fixed strain under the field's forces on their zero-field Born charges, with the symmetry that the field leaves. Gaps are on a finer mesh through Γ. A hybrid's is for the r²SCAN+rVV10 structure, as PBEsol's gap there plus the hybrid's change from it on a coarse mesh. The dielectric-dependent hybrid is PBE0 with its share of exact exchange set to 1 over PBEsol's mean optical permittivity there.", "definitions": "Permittivities are relative and at fixed strain, for one domain with classical ions at 0 K, and have no part from moving walls, hopping defects or carriers. a, b and c are the conventional axes of the ideal rutile structure, as this cell deforms them. Where it shears them, values along a, b and c are along the three perpendicular directions that lie nearest to them. A mean is a third of the trace. A numerical range is for every force constant being 0.1 eV/Å² stiffer or softer, and a permittivity is given as over a value where a direction that carries a dipole is too flat to resolve. The permittivity between two fields is the change in electric displacement over the change in field, each applied to the relaxed cell. An axis's soft mode is the lowest transverse vibration that gives at least a tenth of the ions' permittivity along it, or else the one that gives most. Where several give about a tenth, a slight change in the forces can change which that is. A negative frequency is an imaginary one. A polar distortion is one that allows a polarisation which the ions on their ideal sites wouldn't, and may be only a dopant's off-centring. Shifts are from the nearest ideal sites, less the anions' mean shift. Their polarisation has no part from the electrons, and includes that of the atoms that move around a dopant or vacancy, which isn't ferroelectricity. Space groups hold within 0.012 Å, and coordinations are Hoppe's effective ones. A cell's framework is the bonds of the cations on Ti's sites, up to 1.3 times each one's mean length. The cell counts as its phase while it keeps most of the ideal framework's bonds, gains few others, and keeps roughly its shape, so it may be tilted, distorted, or rebuilt around a dopant.", "known_errors": ["Against measurements, where the first method is judged by marks that were set beforehand. In these checks alone, a cell with any polar distortion counts as having a 1/ε of 0, since none of the measured crystals is ferroelectric.", "1/ε of rutile, anatase, SnO₂ and GeO₂ at room temperature, in r²SCAN+rVV10, PBEsol and the LDA: 7 values are off by a mean 27%, 31% and 21%, or with signs −23%, −31% and −19% (mark 20%). That misses.", "1/ε of rutile, titanates and BaZrO₃ under 50 K, in r²SCAN+rVV10, PBEsol and the LDA: 6 values are off by a mean 32%, 49% and 31%, or with signs −27%, −49% and −2.7% (mark 20%). That misses.", "1/ε between undoped oxides or their axes, in r²SCAN+rVV10, PBEsol and the LDA: 20 changes are off by 23%, 24% and 26% of their mean size (mark 50%); the sign is right in 20, 20 and 20 of 20 (mark 80%). That passes. Scored again afterwards, with each polar cell's own permittivity: 20 changes are off by 24%, 26% and 26% of their mean size; the sign is right in 20, 19 and 20 of 20.", "1/ε with doping or alloying, in rutile, perovskites and MgO, where Al in rutile has only a sign, in r²SCAN+rVV10, PBEsol and the LDA: 7 changes are off by 132%, 122% and 136% of their mean size (mark 50%); the sign is right in 8, 5 and 7 of 10 (mark 80%). That misses. Scored again afterwards, with each polar cell's own permittivity: 7 changes are off by 62%, 72% and 63% of their mean size; the sign is right in 8, 6 and 7 of 10.", "SrTiO₃'s permittivity between ±1 MV/cm at room temperature, from a fit that is probably extrapolated, and which of two directions in rutile a field lowers more, in r²SCAN+rVV10, PBEsol and the LDA: 1 value is off by 39%, 54% and 17%, or with signs 39%, 54% and 17% (mark 30%); the sign is right in 1, 1 and 1 of 1 (mark 100%). That misses.", "Undoped oxides' soft modes at room temperature, in r²SCAN+rVV10, PBEsol and the LDA: 11 values are off by a mean 17%, 27% and 15%, or with signs −14%, −27% and −9% (mark 15%). That misses.", "Undoped oxides' lattice constants at room temperature, in r²SCAN+rVV10, PBEsol and the LDA: 12 values are off by a mean 0.2%, 0.3% and 1.2%, or with signs −0.2%, −0.3% and −1.2% (mark 0.5%). That passes.", "Undoped oxides' optical permittivity, which for the first method is PBEsol's on its structure, in r²SCAN+rVV10, PBEsol and the LDA: 7 values are off by a mean 15%, 16% and 15%, or with signs 15%, 16% and 15% (mark 10%). That misses.", "Undoped oxides' gaps, mostly optical ones, in HSE06, the dielectric-dependent hybrid, r²SCAN+rVV10, PBEsol and the LDA: 18 values are off by a mean 8%, 6%, 29%, 42% and 40%, or with signs −2.6%, 3.0%, −29%, −42% and −40% (mark 10%); 11 changes are off by 38%, 20%, 38%, 48% and 43% of their mean size (mark 50%); the sign is right in 10, 11, 10, 9 and 10 of 11 (mark 80%). That passes.", "Undoped rutile TiO₂ is much too soft here. Its permittivity in r²SCAN+rVV10 is about 270 along a and 440 along c, against a measured 90 and 167 at room temperature, and 115 and 251 at 4 K (Samara and Peercy). So it probably turns polar too readily with strain or dopants. In PBEsol even the stress-free crystal distorts, by its vibration at (½, ½, ¼), which the real one doesn't.", "A ferroelectric cell's permittivity is that of one frozen domain. So a dopant or strain that makes it more polar can lower it here, and yet raise it at room temperature, by bringing the Curie point nearer. No such permittivity has a check against measurements.", "A finer k-mesh moved a soft mode's force constant by up to 0.1 eV/Å² in rutile, anatase and SrTiO₃, which is about 3% of a permittivity of 100, and 30% of one of 1,000. Equivalent axes can differ by as much. Four cases were repeated whole on finer meshes, which moved their gaps by under 1%.", "In the first 63 repeats in Quantum ESPRESSO, with other potentials, PBEsol's 1/ε differed by a median 3%. Soft crystals differed more: KTaO₃'s permittivity was about 330 here and 2,500 there, and BaO's 109 and 75.", "A doped cell is one arrangement, and not an average over them. So the arrangement, and the cell's shape, can decide the sign of a change, and of a trend with the share.", "The learned potential slightly favours polar forms. Of the first 135 cells that were searched again from another seed, two ended lower, by 1 and 4 meV per formula unit. "], "doubts": ["Some of these results are doubtful; see the notes after them."], "mean_static_permittivity": {"r²SCAN+rVV10": 187, "LDA": 151}, "principal_static_permittivities": {"r²SCAN+rVV10": [125, 156, 278], "LDA": [110, 118, 224]}, "optical_permittivity_along_a_b_c": {"LDA": [6.78, 6.78, 8.21]}, "soft_mode_along_a_b_c_per_cm": {"r²SCAN+rVV10": [72, 72, 66], "LDA": [79, 79, 81]}, "its_share_of_the_ions'_permittivity": {"r²SCAN+rVV10": [0.28, 0.28, 0.4], "LDA": [0.13, 0.13, 0.26]}, "gap_eV": {"r²SCAN+rVV10": 2.28, "LDA": 1.9, "HSE06": 3.47, "dielectric-dependent hybrid": 3.18}, "dielectric-dependent_hybrid's_share_of_exact_exchange": 0.139, "space_group": {"r²SCAN+rVV10": "Imm2, whose arrangement is itself polar", "PBEsol": "Cm, with a polar distortion", "LDA": "Imm2, whose arrangement is itself polar"}, "a_b_c_A": {"r²SCAN+rVV10": [4.576, 4.576, 2.951], "LDA": [4.543, 4.543, 2.92]}, "angles_deg": {"r²SCAN+rVV10": [90.0, 90.0, 90.5], "LDA": [90.0, 90.0, 90.5]}, "volume_per_formula_unit_A3": {"r²SCAN+rVV10": 30.89, "LDA": 30.14}, "mean_polar_shift_of_Ti_along_a_b_c_A": {"r²SCAN+rVV10": [0.004, -0.004, 0.0], "LDA": [0.003, -0.003, 0.0]}, "polarisation_of_the_ions'_shifts_by_formal_charges_uC_per_cm2": {"r²SCAN+rVV10": 1.5, "LDA": 1.3}, "what_explains_them_in_r²SCAN+rVV10": {"by_element": {"Ti": {"mean_bond_A": 1.944, "shortest_bond_A": 1.763, "coordination": 5.8, "largest_shift_A": 0.34}, "Al": {"mean_bond_A": 1.908, "shortest_bond_A": 1.877, "coordination": 6.0, "largest_shift_A": 0.04}, "O": {"largest_shift_A": 0.14}}, "framework's_bonds": {"ideal": 189, "lost": 0, "new": 0}, "cations_on_the_sites_beside_each_anion_vacancy": ["Ti Ti Ti"], "valence_edge": {"over_the_mean_potential_at_the_oxygen_cores_eV": 122.76, "elements'_shares": {"O": 0.98}}, "conduction_edge": {"over_the_mean_potential_at_the_oxygen_cores_eV": 125.04, "elements'_shares": {"Ti": 0.96}}}, "changes": {"from": "rutile TiO₂, stress-free", "1000 over the mean static permittivity": {"r²SCAN+rVV10": 2.3, "LDA": 2.5, "methods_agree_on_the_sign": "yes"}, "the permittivity between fields of ±1 MV/cm along the most polarisable axis": {"r²SCAN+rVV10": -102.0, "LDA": -86.0, "methods_agree_on_the_sign": "yes"}, "the gap, in eV": {"r²SCAN+rVV10": 0.07, "LDA": 0.06, "HSE06": 0.07, "dielectric-dependent hybrid": 0.18, "methods_agree_on_the_sign": "yes"}}, "r²SCAN+rVV10_structure": {"cell_A": [[9.152, -0.043, 5.901], [9.152, -0.043, -5.901], [-0.043, 9.152, 5.901]], "fractional_positions": {"Ti": "0.9995 0.0000 0.0006; 0.1507 0.1250 0.2243; 0.9967 0.9844 0.5190; 0.1289 0.1273 0.7544; 0.0006 0.5007 0.9987; 0.1289 0.6167 0.2438; 0.3753 0.3722 0.2468; 0.6229 0.1227 0.2438; 0.9995 0.5000 0.5005; 0.1339 0.6250 0.7411; 0.2494 0.2500 0.5005; 0.3620 0.3759 0.7621; 0.5012 0.0001 0.4992; 0.6126 0.1250 0.7624; 0.2494 0.7500 0.0006; 0.3813 0.8764 0.2422; 0.5012 0.4996 0.9987; 0.6299 0.6250 0.2451; 0.7509 0.2499 0.9987; 0.8842 0.3736 0.2422; 0.2597 0.7484 0.4919; 0.3753 0.8778 0.7525; 0.5065 0.5016 0.4919; 0.6229 0.6333 0.7544; 0.7154 0.2656 0.5190; 0.8761 0.3698 0.7436; 0.7520 0.7493 0.9987; 0.8761 0.8802 0.2541; 0.7509 0.7504 0.4992; 0.8639 0.8741 0.7621", "Al": "0.2532 0.2493 0.9975; 0.5018 0.0007 0.9975", "O": "0.0318 0.3692 0.0990; 0.9998 0.1489 0.1584; 0.9998 0.3418 0.3513; 0.2864 0.1250 0.0886; 0.2405 0.1011 0.3513; 0.0267 0.3768 0.6001; 0.0012 0.1508 0.6474; 0.9997 0.3473 0.8487; 0.2778 0.1251 0.5977; 0.2508 0.1014 0.8499; 0.0267 0.8732 0.0964; 0.9997 0.6515 0.1529; 0.0012 0.8514 0.3480; 0.2778 0.6245 0.0971; 0.2508 0.3993 0.1478; 0.2520 0.5955 0.3458; 0.2227 0.3737 0.4010; 0.5284 0.3741 0.0957; 0.5015 0.1486 0.1478; 0.4997 0.3477 0.3458; 0.4718 0.1255 0.4014; 0.7774 0.1249 0.0971; 0.7534 0.0992 0.3480; 0.0304 0.8669 0.6027; 0.9981 0.6518 0.6546; 0.9981 0.8473 0.8501; 0.2777 0.6250 0.5973; 0.2472 0.4027 0.6546; 0.2472 0.5982 0.8501; 0.2232 0.3716 0.9052; 0.5141 0.3831 0.6027; 0.5013 0.1532 0.6508; 0.5013 0.3479 0.8455; 0.4730 0.1250 0.9020; 0.7881 0.1250 0.5869; 0.7524 0.0968 0.8455; 0.2405 0.9082 0.1584; 0.2164 0.8764 0.4072; 0.5202 0.8808 0.0990; 0.4989 0.6535 0.1529; 0.4989 0.8482 0.3477; 0.4752 0.6250 0.3998; 0.7766 0.6250 0.0984; 0.7506 0.4018 0.1529; 0.7506 0.5965 0.3477; 0.7193 0.3736 0.4072; 0.2520 0.9023 0.6526; 0.2227 0.8763 0.9037; 0.5284 0.8759 0.5975; 0.4997 0.6545 0.6526; 0.5015 0.8507 0.8499; 0.4718 0.6268 0.9026; 0.7774 0.6255 0.5977; 0.7534 0.3986 0.6474; 0.7486 0.5985 0.8487; 0.7235 0.3753 0.9018; 0.9742 0.1245 0.9026; 0.7486 0.9027 0.1529; 0.7235 0.8747 0.4013; 0.9742 0.6232 0.4014; 0.7524 0.9021 0.6508; 0.7164 0.8784 0.9052; 0.9697 0.6250 0.9053"}}, "notes_on_the_results": {"doubts": ["In PBEsol a vibration that carries a dipole is so soft that the static permittivity along c (the most polarisable axis in PBEsol) is uncertain by more than 20%.", "The cell has a polar distortion in PBEsol but not in r²SCAN+rVV10 and the LDA, so their static permittivities may lie on opposite sides of a polar instability.", "In r²SCAN+rVV10, PBEsol and the LDA the cell is polar, so its permittivity may be a frozen ferroelectric's, and far from that at room temperature."]}, "run_times": ["a search with the learned potential PET-MAD, 4 runs (10 to 95 atoms): 32 to 1,139 s each on 16 vCPUs (AMD EPYC, Intel Xeon).", "a search with the learned potential PET-MAD, 2 runs (95 atoms): 1,202 to 1,415 s each on 32 vCPUs (AMD EPYC).", "PBEsol relaxation in VASP, 37 runs (95 atoms): 682 to 3,152 s each on 32 vCPUs (AMD EPYC, Intel Xeon).", "PBEsol forces on displaced atoms in VASP, 93 runs (95 atoms): 2,474 to 7,891 s each on 32 vCPUs (AMD EPYC, Intel Xeon).", "a relaxation in VASP, with no result as it passed its time limit, 3 runs: 7,204 s each on 32 vCPUs (AMD EPYC, Intel Xeon).", "r²SCAN+rVV10 relaxation in VASP, 5 runs (95 atoms): 2,129 to 11,463 s each on 32 vCPUs (AMD EPYC, Intel Xeon).", "PBEsol permittivity and Born charges by perturbation theory in VASP, 3 runs (95 atoms): 11,098 to 12,822 s each on 32 vCPUs (AMD EPYC, Intel Xeon).", "r²SCAN+rVV10 forces on displaced atoms in VASP, 26 runs (95 atoms): 1,591 to 4,822 s each on 32 vCPUs (AMD EPYC, Intel Xeon).", "perturbation theory in VASP, with no result as it passed its time limit: 32,404 s on 32 vCPUs (Intel Xeon).", "r²SCAN+rVV10 relaxation under constant forces in VASP, 3 runs (95 atoms): 3,470 to 6,914 s each on 32 vCPUs (Intel Xeon).", "r²SCAN+rVV10 levels on a fine mesh in VASP (95 atoms): 1,998 s on 32 vCPUs (AMD EPYC).", "PBEsol relaxation under constant forces in VASP, 5 runs (95 atoms): 2,029 to 2,861 s each on 32 vCPUs (AMD EPYC).", "PBEsol levels on a fine mesh in VASP, 3 runs (95 atoms): 1,238 to 2,390 s each on 32 vCPUs (AMD EPYC, Intel Xeon).", "LDA relaxation in VASP, 4 runs (95 atoms): 602 to 2,135 s each on 32 vCPUs (AMD EPYC, Intel Xeon).", "LDA forces on displaced atoms in VASP, 13 runs (95 atoms): 1,344 to 7,388 s each on 32 vCPUs (AMD EPYC, Intel Xeon).", "LDA permittivity and Born charges by perturbation theory in VASP (95 atoms): 18,464 s on 32 vCPUs (AMD EPYC).", "LDA relaxation under constant forces in VASP, 2 runs (95 atoms): 5,047 to 6,198 s each on 32 vCPUs (Intel Xeon).", "LDA levels on a fine mesh in VASP (95 atoms): 2,559 s on 32 vCPUs (Intel Xeon).", "HSE06 single point in VASP, 4 runs (10 to 95 atoms): 59 to 8,032 s each on 32 vCPUs (AMD EPYC, Intel Xeon).", "dielectric-dependent hybrid single point in VASP (95 atoms): 8,293 s on 32 vCPUs (Intel Xeon).", "PBEsol relaxation in VASP, 6 runs (10 to 24 atoms): 11 to 577 s each on 16 vCPUs (AMD EPYC, Intel Xeon).", "PBEsol forces on displaced atoms in VASP, 8 runs (24 atoms): 512 to 931 s each on 16 vCPUs (AMD EPYC, Intel Xeon).", "r²SCAN+rVV10 relaxation in VASP, 2 runs (10 to 24 atoms): 203 to 1,492 s each on 16 vCPUs (AMD EPYC).", "PBEsol permittivity and Born charges by perturbation theory in VASP (24 atoms): 1,226 s on 16 vCPUs (AMD EPYC).", "r²SCAN+rVV10 forces on displaced atoms in VASP, 2 runs (24 atoms): 730 to 773 s each on 16 vCPUs (Intel Xeon).", "LDA relaxation in VASP, 2 runs (10 to 24 atoms): 18 to 877 s each on 16 vCPUs (AMD EPYC, Intel Xeon).", "LDA forces on displaced atoms in VASP (24 atoms): 286 s on 16 vCPUs (Intel Xeon).", "PBEsol levels on a fine mesh in VASP, 2 runs (10 to 24 atoms): 49 to 295 s each on 16 vCPUs (AMD EPYC, Intel Xeon)."]}